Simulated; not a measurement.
{"formula": "Li3TiF6", "space_group": "C2/c", "property": "relaxed structure and formation energy", "method": {"name": "r²SCAN+U (U = 1.4 eV on Ti)", "program": "dft", "known_error": "On oxides and halides with a U in our tests, it missed measured formation enthalpies by 0.03 eV per atom and volumes by 1% on average. Its competing phases and elements may have used any of our builds. Put on one zero, their energies agreed within 0.13 meV per atom in nine of ten, but about one magnetic run in fifty ended in another state."}, "notes": ["A learned potential took the relaxation's first steps, and DFT finished it. No distortion of lower symmetry was looked for, except any that an order of spins or orbitals brings, so the crystal may be unstable against one.", "The hull is built from a list of measured and predicted phases of these elements, in the same method. Most of those were relaxed by a learned potential and then loosely by DFT, which in a few left the potential's cell as it was.", "The energies of the metals with a U, and of O₂, F₂ and Cl₂, each have a shift that is fitted to measured formation enthalpies.", "In our tests on fluorides of Cr and Co, the method favoured the metal's higher valence by about 0.2 eV per metal atom, which bears on the energy above the hull.", "A label such as Li1 counts that element's sites, in the structure's order.", "The formation energy is relative to bcc Li, Ti's fitted energy and F₂'s fitted energy.", "In our tests on five chlorides and bromides, the gap in r²SCAN with a U was up to 1.5 eV too narrow. We have tested no fluoride, whose gap may be several eV too narrow.", "r²SCAN+U can choose the wrong magnetic order, or give one to a crystal that really has none.", "A U can give moments to a compound with one d electron that really has none, as it does the metal SrVO₃, and VO₂, whose ions really pair."], "caution": "Some of these results are doubtful; see the notes after them.", "values": {"formation_energy_eV_per_atom": -3.39, "energy_above_hull_meV_per_atom": 2, "band_gap_eV": 2.14, "gap_is_direct": true, "least_direct_gap_eV": 2.14, "density_g_per_cm3": 2.92, "volume_Å3_per_atom": 10.4, "magnetic_order": "ferromagnetic", "kind_of_order_is_decided_in_this_method": false, "net_moment_μB_per_formula_unit": 1.0, "dimensions_of_bonding": 3, "is_polar": false, "nearest_neighbours_Å": {"Li–F": 1.84, "Ti–F": 1.91}, "neighbours": {"Li1, Li2 and Li4": "6 F at 1.89 to 2.29 Å [LiF₆ octahedron, uneven bonds, angles 79 to 109°]", "Li3": "6 F (5 at 1.92 to 2.17 and 1 at 2.58 Å) [LiF₆ octahedron, uneven bonds, angles 71 to 105°]", "Li5": "4 F (1 at 1.84, 1 at 1.85 and 2 at 1.90 Å) [LiF₄, with angles of 93 to 123°]", "Ti1 and Ti2": "6 F at 1.91 to 2.04 Å [TiF₆ octahedron, angles 83 to 97°]", "F1 and F9": "3 Li at 1.84 to 2.09 Å and 1 Ti at 2.02 to 2.04 Å", "F2": "1 Ti at 1.91 Å and 2 Li at 1.92 and 2.20 Å", "F3 and F7": "3 Li at 1.89 to 2.17 Å and 1 Ti at 2.00 to 2.01 Å", "F4 and F5": "3 Li (2 at 1.93 to 1.96 and 1 at 2.27 to 2.29 Å) and 1 Ti at 2.00 Å", "F6": "2 Li at 1.91 and 1.96 Å and 1 Ti at 1.92 Å", "F8": "3 Li (2 at 1.90 and 1 at 2.58 Å) and 1 Ti at 1.96 Å"}, "shortest_distances_of_other_pairs_Å": {"Li–Li": 2.62, "Li–Ti": 3.0}, "lowest_mixture_of_other_formulas": [{"formula": "LiTiF4", "space_group": "Cmmm", "share_of_atoms": 0.6, "formation_energy_eV_per_atom": -3.531, "structure_is_by_analogy": true}, {"formula": "LiF", "space_group": "Fm-3m", "share_of_atoms": 0.4, "formation_energy_eV_per_atom": -3.182, "structure_is_from": "the Materials Project"}], "energy_above_that_mixture_meV_per_atom": 2}, "structure": {"cell": {"a": 14.284, "b": 8.779, "c": 10.047, "beta": 97.86}, "sites": [["Li", "4e", 0, 0.1929, 0.25], ["Li", "8f", 0.0154, 0.3477, 0.5159], ["Li", "8f", 0.1414, 0.1555, 0.7815], ["Li", "8f", 0.1701, 0.3031, 0.0454], ["Li", "8f", 0.203, 0.1432, 0.428], ["Ti", "4a", 0, 0, 0], ["Ti", "8f", 0.1596, 0.4978, 0.2882], ["F", "8f", 0.0748, 0.1694, 0.4289], ["F", "8f", 0.075, 0.0005, 0.1729], ["F", "8f", 0.0772, 0.1713, 0.9385], ["F", "8f", 0.0801, 0.4897, 0.9366], ["F", "8f", 0.0857, 0.3346, 0.181], ["F", "8f", 0.0959, 0.3403, 0.6846], ["F", "8f", 0.2316, 0.3299, 0.8839], ["F", "8f", 0.2393, 0.3446, 0.3901], ["F", "8f", 0.2497, 0.0249, 0.8501]], "relaxed_in": "r²SCAN+U (U = 1.4 eV on Ti)", "before_relaxation": {"source": "a calculated one from the Materials Project", "space_group": "C2/c", "cell": {"a": 14.216, "b": 8.745, "c": 9.984, "beta": 97.82}, "sites": [["Li", "4e", 0, 0.1939, 0.25], ["Li", "8f", 0.0142, 0.3474, 0.5154], ["Li", "8f", 0.1427, 0.1566, 0.7812], ["Li", "8f", 0.1699, 0.3043, 0.0455], ["Li", "8f", 0.2017, 0.1437, 0.4277], ["Ti", "4a", 0, 0, 0], ["Ti", "8f", 0.1599, 0.4977, 0.288], ["F", "8f", 0.074, 0.1715, 0.4289], ["F", "8f", 0.0755, 0.0007, 0.1736], ["F", "8f", 0.0773, 0.1721, 0.9378], ["F", "8f", 0.0809, 0.4903, 0.9381], ["F", "8f", 0.0855, 0.334, 0.1805], ["F", "8f", 0.0949, 0.3406, 0.6847], ["F", "8f", 0.2325, 0.3296, 0.8831], ["F", "8f", 0.2408, 0.3436, 0.3889], ["F", "8f", 0.2497, 0.0253, 0.8521]]}}, "notes_on_the_results": {"notes": ["The lowest orders that were compared lie within 1 meV per magnetic atom of each other, so in this method the crystal would order only below about 10 K, if at all, unless other pairs of spins couple more strongly.", "Through its 4 to 6 F, each Li shares a face with 0 to 1 Li, edges with 1 to 3 Li and 0 to 2 Ti, and corners with 3 to 6 Li (Li–F–Li 108 to 130°) and 2 to 4 Ti. Through its 6 F, Ti1 shares edges with 4 Li, and corners with 8 Li. Through its 6 F, Ti2 shares edges with 4 Li, and corners with 9 Li.", "Learned potentials relaxed some other structures of this formula and put them higher, and DFT didn't calculate them. The nearest is in space group Fm-3m, and is estimated to lie about 230 meV per atom higher.", "The relaxed crystal is itself among the listed phases, one from the Materials Project, and the Materials Project or the COD lists a sample in its space group.", "The magnetic order is undecided, since the lowest states are too close to rank with confidence.", "Occupations of the d shells' natural orbitals, out of 1 for each spin, with U = 1.4 eV on Ti: Ti1, majority 0.99, 0.21, 0.16, 0.10 × 2 and minority 0.19, 0.16, 0.09 × 2, 0.06; Ti2, majority 0.99, 0.20, 0.16, 0.10, 0.09 and minority 0.18, 0.16, 0.09, 0.08, 0.07.", "The electrons with a U may settle in several states, and this is the lowest that a search found in this cell.", "The band gap is direct, at the zone-boundary point k = (1, 0, 0). Both edges of the gap belong to the majority spin. The conduction bands are as low at Γ, to within 0.01 eV. Here k is in the reciprocal axes of the conventional cell."]}, "run_times": {"relaxation_and_ground_state": ["The learned potential PET-MAD, first guess at the structure, which DFT may not use (60 atoms): 20 s on 4 vCPUs (AMD EPYC).", "r²SCAN+U single point, 32 runs: from 9 s (60 atoms, 18 k-points, light settings) to 2.4 min (60 atoms, 72 k-points, spin-polarised) on 16 vCPUs, summing to 20 min.", "r²SCAN+U search for the lowest filling of the orbitals, 2 runs (60 atoms, 6 k-points, spin-polarised, light settings): 46 s to 8.2 min each on 16 vCPUs.", "r²SCAN+U relaxation (60 atoms, 18 k-points, spin-polarised, 7 steps): 55 s on 16 vCPUs (AMD EPYC).", "r²SCAN+U single point with band energies, 2 runs (60 atoms, 72 k-points, spin-polarised): 62 s (bands at 30 k-points) and 64 s (bands at 52 k-points) on 16 vCPUs (AMD EPYC).", "Together these used 8.5 vCPU-hours."]}}